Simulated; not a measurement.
{"series": "H going under δ-Ni₂Si(100)", "what_changes": "the coverage", "about": "These values are gathered from the members' own records, and the series may have further members that aren't given here. A pair of members is compared in the methods that have both. The methods disagree on it if two put it in opposite orders, each by more than any stated margin, and it's otherwise too close to tell if one is within that margin. Signs are counted likewise. A percentage is null where the mean size is within the margin. Agreement between methods doesn't show that they're right.", "quantities": [{"quantity": "the shallow state's energy over that on the face, in eV", "methods_and_checks": ["Plane-wave PAW DFT in VASP 6.6.1, with its usual datasets at 450 eV. rev-vdW-DF2 made the structures, from the proposals of the learned potential PET-MAD. RPBE, BEEF-vdW and r²SCAN+rVV10 are single points on those, with all lengths scaled to each one's own lattice. The face is an ideal one, in a small cell with no other defect, and energies are electronic unless they say otherwise. The shallow zone is the first 2 to 3 Å under the face, and the deep one the next as many. The values are for one atom going under, while any others stay on the face. Our check against measurements, mostly quoted ones, had only lone atoms in pure metals, with no halogen and only two on a lattice site. It added the interstitials' zero-point energies. For the deepest H's energy against the enthalpy of solution in the bulk, in 14 cases (H), rev-vdW-DF2 was off by a mean 0.11 eV (24% of their mean size), and by 21% in the changes between them, which met our mark. The first figure is 42% in RPBE, 52% in BEEF-vdW and 23% in r²SCAN+rVV10. For the face's state against the deepest, beside the enthalpy of segregation, in 15 cases (C, S, Si and H), rev-vdW-DF2 was off by a mean 0.29 eV (23% of their mean size), and by 56% in the changes between them, which missed our mark. The first figure is 25% in RPBE, 25% in BEEF-vdW and 30% in r²SCAN+rVV10. Those on a lattice site were off by 0.70 eV (50%) and 0.75 eV (79%), against measurements that we had marked beforehand as weak. For the barriers against measured ones, most of which are of diffusion in the bulk and were set beside the inner hop's, in 15 cases (C, H, N and O), rev-vdW-DF2 was off by a mean 0.24 eV (18% of their mean size), and by 34% in the changes between them, which missed our mark. The first figure is 17% in RPBE, 19% in BEEF-vdW and 19% in r²SCAN+rVV10."], "members": [{"member": "1.9 on each nm²", "note": "The clean slab may be a magnet, as its test with spin gave no usable energy.", "rev-vdW-DF2": 0.84, "RPBE": 0.87, "BEEF-vdW": 0.92, "r²SCAN+rVV10": 0.9}, {"member": "9.6 on each nm²", "note": "The clean slab may be a magnet, as its test with spin gave no usable energy. The state on the face isn't the lowest that was found. A structure with two guests bonded lies 0.07 eV lower, in rev-vdW-DF2 on the structures' mesh, and such structures weren't sought for themselves.", "rev-vdW-DF2": 0.84, "RPBE": 0.82, "BEEF-vdW": 0.86, "r²SCAN+rVV10": 0.91}], "agreement": {"margin": 0.05, "all methods": {"on_each_member's_sign": {"agree": 2, "disagree": 0}, "on_each_pair's_order": {"agree": 0, "disagree": 0, "too_close_to_tell": 1}}, "RPBE against rev-vdW-DF2": {"on_each_member's_sign": {"agree": 2, "disagree": 0}, "on_each_pair's_order": {"agree": 0, "disagree": 0, "too_close_to_tell": 1}, "mean_difference": 0.005, "mean_absolute_difference_as_percent_of_the_mean_size": 3.0, "mean_absolute_difference_in_changes_between_members_as_percent_of_their_mean_size": null}, "BEEF-vdW against rev-vdW-DF2": {"on_each_member's_sign": {"agree": 2, "disagree": 0}, "on_each_pair's_order": {"agree": 0, "disagree": 0, "too_close_to_tell": 1}, "mean_difference": 0.05, "mean_absolute_difference_as_percent_of_the_mean_size": 6.0, "mean_absolute_difference_in_changes_between_members_as_percent_of_their_mean_size": null}, "r²SCAN+rVV10 against rev-vdW-DF2": {"on_each_member's_sign": {"agree": 2, "disagree": 0}, "on_each_pair's_order": {"agree": 0, "disagree": 0, "too_close_to_tell": 1}, "mean_difference": 0.065, "mean_absolute_difference_as_percent_of_the_mean_size": 7.7, "mean_absolute_difference_in_changes_between_members_as_percent_of_their_mean_size": null}}}, {"quantity": "the deep state's energy over that on the face, in eV", "methods_and_checks": ["Plane-wave PAW DFT in VASP 6.6.1, with its usual datasets at 450 eV. rev-vdW-DF2 made the structures, from the proposals of the learned potential PET-MAD. RPBE, BEEF-vdW and r²SCAN+rVV10 are single points on those, with all lengths scaled to each one's own lattice. The face is an ideal one, in a small cell with no other defect, and energies are electronic unless they say otherwise. The shallow zone is the first 2 to 3 Å under the face, and the deep one the next as many. The values are for one atom going under, while any others stay on the face. Our check against measurements, mostly quoted ones, had only lone atoms in pure metals, with no halogen and only two on a lattice site. It added the interstitials' zero-point energies. For the deepest H's energy against the enthalpy of solution in the bulk, in 14 cases (H), rev-vdW-DF2 was off by a mean 0.11 eV (24% of their mean size), and by 21% in the changes between them, which met our mark. The first figure is 42% in RPBE, 52% in BEEF-vdW and 23% in r²SCAN+rVV10. For the face's state against the deepest, beside the enthalpy of segregation, in 15 cases (C, S, Si and H), rev-vdW-DF2 was off by a mean 0.29 eV (23% of their mean size), and by 56% in the changes between them, which missed our mark. The first figure is 25% in RPBE, 25% in BEEF-vdW and 30% in r²SCAN+rVV10. Those on a lattice site were off by 0.70 eV (50%) and 0.75 eV (79%), against measurements that we had marked beforehand as weak. For the barriers against measured ones, most of which are of diffusion in the bulk and were set beside the inner hop's, in 15 cases (C, H, N and O), rev-vdW-DF2 was off by a mean 0.24 eV (18% of their mean size), and by 34% in the changes between them, which missed our mark. The first figure is 17% in RPBE, 19% in BEEF-vdW and 19% in r²SCAN+rVV10."], "members": [{"member": "1.9 on each nm²", "note": "The clean slab may be a magnet, as its test with spin gave no usable energy.", "rev-vdW-DF2": 1.16, "RPBE": 1.13, "BEEF-vdW": 1.18, "r²SCAN+rVV10": 1.24}, {"member": "9.6 on each nm²", "note": "The clean slab may be a magnet, as its test with spin gave no usable energy. The state on the face isn't the lowest that was found. A structure with two guests bonded lies 0.07 eV lower, in rev-vdW-DF2 on the structures' mesh, and such structures weren't sought for themselves.", "rev-vdW-DF2": 1.07, "RPBE": 1.05, "BEEF-vdW": 1.09, "r²SCAN+rVV10": 1.15}], "agreement": {"margin": 0.05, "all methods": {"on_each_member's_sign": {"agree": 2, "disagree": 0}, "on_each_pair's_order": {"agree": 1, "disagree": 0}}, "RPBE against rev-vdW-DF2": {"on_each_member's_sign": {"agree": 2, "disagree": 0}, "on_each_pair's_order": {"agree": 1, "disagree": 0}, "mean_difference": -0.025, "mean_absolute_difference_as_percent_of_the_mean_size": 2.2, "mean_absolute_difference_in_changes_between_members_as_percent_of_their_mean_size": 11.1}, "BEEF-vdW against rev-vdW-DF2": {"on_each_member's_sign": {"agree": 2, "disagree": 0}, "on_each_pair's_order": {"agree": 1, "disagree": 0}, "mean_difference": 0.02, "mean_absolute_difference_as_percent_of_the_mean_size": 1.8, "mean_absolute_difference_in_changes_between_members_as_percent_of_their_mean_size": 0.0}, "r²SCAN+rVV10 against rev-vdW-DF2": {"on_each_member's_sign": {"agree": 2, "disagree": 0}, "on_each_pair's_order": {"agree": 1, "disagree": 0}, "mean_difference": 0.08, "mean_absolute_difference_as_percent_of_the_mean_size": 7.2, "mean_absolute_difference_in_changes_between_members_as_percent_of_their_mean_size": 0.0}}}, {"quantity": "the barrier from the face to the shallow state, in eV", "methods_and_checks": ["Plane-wave PAW DFT in VASP 6.6.1, with its usual datasets at 450 eV. rev-vdW-DF2 made the structures, from the proposals of the learned potential PET-MAD. RPBE, BEEF-vdW and r²SCAN+rVV10 are single points on those, with all lengths scaled to each one's own lattice. The face is an ideal one, in a small cell with no other defect, and energies are electronic unless they say otherwise. The shallow zone is the first 2 to 3 Å under the face, and the deep one the next as many. The values are for one atom going under, while any others stay on the face. Our check against measurements, mostly quoted ones, had only lone atoms in pure metals, with no halogen and only two on a lattice site. It added the interstitials' zero-point energies. For the deepest H's energy against the enthalpy of solution in the bulk, in 14 cases (H), rev-vdW-DF2 was off by a mean 0.11 eV (24% of their mean size), and by 21% in the changes between them, which met our mark. The first figure is 42% in RPBE, 52% in BEEF-vdW and 23% in r²SCAN+rVV10. For the face's state against the deepest, beside the enthalpy of segregation, in 15 cases (C, S, Si and H), rev-vdW-DF2 was off by a mean 0.29 eV (23% of their mean size), and by 56% in the changes between them, which missed our mark. The first figure is 25% in RPBE, 25% in BEEF-vdW and 30% in r²SCAN+rVV10. Those on a lattice site were off by 0.70 eV (50%) and 0.75 eV (79%), against measurements that we had marked beforehand as weak. For the barriers against measured ones, most of which are of diffusion in the bulk and were set beside the inner hop's, in 15 cases (C, H, N and O), rev-vdW-DF2 was off by a mean 0.24 eV (18% of their mean size), and by 34% in the changes between them, which missed our mark. The first figure is 17% in RPBE, 19% in BEEF-vdW and 19% in r²SCAN+rVV10."], "members": [{"member": "1.9 on each nm²", "note": "The clean slab may be a magnet, as its test with spin gave no usable energy.", "rev-vdW-DF2": 1.0, "RPBE": 1.02, "BEEF-vdW": 1.06, "r²SCAN+rVV10": 1.11}, {"member": "9.6 on each nm²", "note": "The clean slab may be a magnet, as its test with spin gave no usable energy. The state on the face isn't the lowest that was found. A structure with two guests bonded lies 0.07 eV lower, in rev-vdW-DF2 on the structures' mesh, and such structures weren't sought for themselves.", "rev-vdW-DF2": 1.22, "RPBE": 1.18, "BEEF-vdW": 1.18, "r²SCAN+rVV10": 1.33}], "agreement": {"margin": 0.05, "all methods": {"on_each_member's_sign": {"agree": 2, "disagree": 0}, "on_each_pair's_order": {"agree": 1, "disagree": 0}}, "RPBE against rev-vdW-DF2": {"on_each_member's_sign": {"agree": 2, "disagree": 0}, "on_each_pair's_order": {"agree": 1, "disagree": 0}, "mean_difference": -0.01, "mean_absolute_difference_as_percent_of_the_mean_size": 2.7, "mean_absolute_difference_in_changes_between_members_as_percent_of_their_mean_size": 27.3}, "BEEF-vdW against rev-vdW-DF2": {"on_each_member's_sign": {"agree": 2, "disagree": 0}, "on_each_pair's_order": {"agree": 1, "disagree": 0}, "mean_difference": 0.01, "mean_absolute_difference_as_percent_of_the_mean_size": 4.5, "mean_absolute_difference_in_changes_between_members_as_percent_of_their_mean_size": 45.5}, "r²SCAN+rVV10 against rev-vdW-DF2": {"on_each_member's_sign": {"agree": 2, "disagree": 0}, "on_each_pair's_order": {"agree": 1, "disagree": 0}, "mean_difference": 0.11, "mean_absolute_difference_as_percent_of_the_mean_size": 9.9, "mean_absolute_difference_in_changes_between_members_as_percent_of_their_mean_size": 0.0}}}]}